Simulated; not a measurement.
{"formula": "Ba2PtAs2", "space_group": "C2/m", "property": "electric field gradients and quadrupole couplings", "method": {"name": "r²SCAN+rVV10", "program": "dft", "known_error": "In our tests on 74 crystals, 83 quadrupole couplings of various elements lay typically 10% from the measured ones, and within 25% four times in five, though small ones can be far off."}, "notes": ["The gradients are for atoms at rest. Vzz is the tensor's principal value of largest size. A coupling is the size of eQVzz/h, for the isotope's tabulated quadrupole moment Q (Stone, IAEA, INDC(NDS)-0833, 2021). A site's number counts its element's sites in the structure's order.", "Spin–orbit coupling is left out, which can move the gradients at and beside Pt. In our tests it moved some heavy elements' by next to nothing, and Bi's in Bi₂Se₃ by over half."], "caution": "Some of these results are doubtful; see the notes after them.", "structure": {"cell": {"a": 12.084, "b": 4.284, "c": 11.629, "beta": 108.63}, "sites": [["Ba", "4i", 0.0825, 0, 0.399], ["Ba", "4i", 0.3049, 0, 0.8619], ["Pt", "4i", 0.4285, 0, 0.183], ["As", "4i", 0.0444, 0, 0.9126], ["As", "4i", 0.3454, 0, 0.3521]], "relaxed_in": "r²SCAN+rVV10", "starting_structure": "a calculated one from the Alexandria database"}, "values": {"sites": {"Ba1": {"Vzz_1e21_V_per_m2": -10.0, "asymmetry": 0.38, "isotope": "137Ba", "quadrupole_coupling_size_MHz": 57.2, "highest_NQR_line_MHz": 29.3}, "Ba2": {"Vzz_1e21_V_per_m2": -7.61, "asymmetry": 0.47, "isotope": "137Ba", "quadrupole_coupling_size_MHz": 43.4, "highest_NQR_line_MHz": 22.5}, "Pt": {"Vzz_1e21_V_per_m2": null}, "As1": {"Vzz_1e21_V_per_m2": 18.9, "asymmetry": 0.91, "Vzz_axis": "towards a neighbouring As", "isotope": "75As", "quadrupole_coupling_size_MHz": 142, "highest_NQR_line_MHz": 80.2}, "As2": {"Vzz_1e21_V_per_m2": -9.17, "asymmetry": 0.02, "Vzz_axis": "at 84° to its shortest bond (to Pt)", "isotope": "75As", "quadrupole_coupling_size_MHz": 69.0, "highest_NQR_line_MHz": 34.5}}}, "ground_state": {"method": "r²SCAN+rVV10", "program": "dft", "energy_above_hull_meV_per_atom": 39, "magnetic_order": "none"}, "notes_on_the_results": {"notes": ["In 10²¹ V/m², Vzz comes out as +27.4 (asymmetry 0.79) at Pt. That isn't given as a value, since it's what is left of large parts that cancel, on which our codes have disagreed.", "By Löwdin's projections, As1's p orbital along the axis of Vzz holds 0.99 electrons, and the two across it 1.30 each on average; As2's p orbital along the axis of Vzz holds 1.37 electrons, and the two across it 1.25 each on average. These counts move charge from anions to cations, so they compare only between sites with like neighbours, and to about 0.03 electron. In our tests such counts followed large changes of a gradient, but not always those of about 10%.", "At Ba1 and Ba2, a coarser mesh of k-points may change the gradient by up to a quarter, or by 0.04 × 10²¹ V/m² where it is small.", "Where the asymmetry is near 1, Vzz's sign and axis say little."]}, "run_times": {"this_property": ["r²SCAN+rVV10 single point with electric field gradients, 2 runs (10 atoms): 23 s (675 k-points) and 38 s (1,440 k-points) on 16 vCPUs (AMD EPYC).", "r²SCAN+rVV10 single point (10 atoms, 384 k-points): 29 s on 16 vCPUs (AMD EPYC).", "Together these used 24 vCPU-minutes."]}}